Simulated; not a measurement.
{"material": "amorphous Hf₈₅Al₁₅ oxynitride with 22% N", "nominal_atomic_percent": {"Al": 5.49, "Hf": 31.09, "N": 13.95, "O": 49.47}, "how_its_cells_were_made": "The learned potential PET-MAD-S 1.6 cooled 6 melts of about 99 atoms (starting temperature 4200 to 4500 K) at 92 to 300 K/ps, with its pressure corrected to DFT's, to 45% of their starting temperature, and then to 300 K in a few ps. VASP, in r²SCAN+rVV10 without spin, then relaxed each glass's atoms and volume at 0 K. Springs kept the hot anions from pairing. So fast a quench leaves more disorder than a real glass has, and the composition may really crystallise or unmix.", "cell": "Number 2 of 6. One cell's values scatter about the glass's.", "atoms_in_the_cell": {"Al": 5, "Hf": 30, "N": 13, "O": 48}, "structure": {"method": "A learned potential's quench, last relaxed in r²SCAN+rVV10 by our DFT code.", "cubic_cell_side_angstrom": 10.622, "positions_angstrom": {"Al": [[6.26, 2.85, 7.09], [8.59, 0.99, 8.07], [1.26, 5.81, 3.56], [3.96, 6.77, 4.15], [0.3, 8.22, 4.27]], "Hf": [[6.76, 4.66, 0.62], [9.75, 0.43, 3.14], [8.23, 9.26, 10.48], [3.03, 10.19, 10.37], [4.6, 5.82, 6.97], [1.15, 1.14, 8.47], [9.25, 3.92, 8.5], [7.82, 9.38, 5.31], [7.24, 2.36, 3.59], [8.63, 7.44, 2.79], [5.11, 7.16, 10.04], [2.65, 9.26, 2.92], [10.32, 8.94, 7.36], [4.34, 3.63, 3.9], [4.92, 1.86, 1.39], [5.11, 0.59, 5.33], [10.08, 3.61, 3.52], [9.9, 5.46, 0.7], [2.84, 4.9, 1.11], [5.78, 10.29, 8.61], [1.89, 5.62, 8.8], [8.43, 1.7, 0.41], [8.0, 6.88, 8.34], [1.6, 0.78, 5.14], [4.07, 2.58, 9.04], [2.68, 8.42, 7.22], [7.25, 5.69, 5.34], [1.59, 3.53, 6.3], [0.61, 8.13, 10.29], [5.66, 9.49, 2.19]], "N": [[9.24, 9.12, 3.85], [6.78, 6.0, 9.77], [5.18, 5.36, 4.87], [7.58, 0.39, 9.5], [8.6, 3.75, 10.51], [1.19, 9.9, 9.38], [9.39, 8.43, 9.12], [3.72, 6.89, 8.56], [1.38, 6.15, 0.15], [0.98, 10.0, 3.73], [10.24, 6.59, 3.53], [8.88, 2.34, 2.33], [0.31, 1.92, 4.0]], "O": [[1.99, 8.91, 1.06], [9.65, 7.6, 0.91], [4.76, 8.95, 0.28], [0.69, 4.53, 2.07], [7.9, 2.54, 7.57], [9.65, 5.81, 9.31], [7.18, 8.48, 1.48], [6.1, 9.88, 4.14], [4.76, 0.85, 10.09], [3.44, 3.14, 1.99], [3.41, 10.35, 4.88], [0.45, 1.9, 6.61], [4.46, 8.1, 3.03], [5.11, 1.61, 3.5], [2.44, 1.53, 10.06], [6.41, 6.67, 6.94], [8.36, 5.13, 7.12], [5.61, 3.12, 10.51], [6.7, 0.84, 1.61], [5.99, 3.62, 2.45], [5.27, 1.46, 7.57], [6.66, 8.49, 9.13], [0.86, 4.6, 4.8], [8.11, 0.77, 4.48], [2.99, 2.54, 5.03], [9.11, 10.49, 6.86], [8.18, 5.57, 1.85], [3.04, 4.21, 9.83], [0.61, 4.11, 8.11], [5.2, 4.03, 7.81], [1.16, 7.47, 8.3], [9.88, 1.77, 9.11], [0.86, 8.04, 5.95], [7.28, 7.36, 4.33], [3.74, 7.46, 5.82], [6.28, 10.04, 6.64], [1.46, 10.25, 6.9], [2.06, 7.47, 3.69], [5.98, 2.69, 5.37], [8.71, 7.94, 6.57], [3.84, 0.05, 1.84], [8.22, 4.0, 4.45], [3.07, 5.33, 3.28], [2.7, 5.05, 6.93], [2.71, 2.27, 7.64], [4.62, 5.82, 0.88], [9.41, 10.58, 1.03], [3.81, 9.69, 8.4]]}}, "density": {"method": "The volume that VASP's r²SCAN+rVV10 gave after the learned potential's quench.", "known_error": "It was 4% from the measured density (root mean square) in 45 oxide glasses and dense films.", "g_per_cm3": 8.92}, "thermal_conductivity": {"method": "Calculated by the harmonic theory of Allen and Feldman, in r²SCAN+rVV10 without spin, by our plane-wave PAW DFT code. That relaxed the cell's atoms again at its volume, to 0.003 eV/Å, and found its force constants by perturbation theory, at 500 eV and Γ. They were interpolated to 4×4×4 wavevectors, with the long-ranged forces of the Born charges. A mode's diffusivity sums its couplings to the others by the heat flux, and we gave that sum's delta function a Gaussian's standard deviation of 1.2 meV, which is four spacings of the lower half of the modes. The modes have Bose–Einstein statistics, and the structure is frozen at every temperature. Anharmonicity, the long free paths of sound waves, any electrons' heat and a film's interfaces are left out.", "known_error": "It usually reads low, and it failed its check on films. For about 55 bulk oxide glasses at room temperature, it gave a median 0.8 of the measured value, and 0.65 to 1.1 for eight in ten. About a quarter of those were measured as diffusivities, which we multiplied by our own heat capacities. For 19 oxide and nitride films the median was 0.8 too, but that range was 0.5 to 1.6, and it predicted the changes between one laboratory's films no better than assuming none. In–Zn and In–Ga–Zn oxides read 0.45 to 0.75, and no oxide of Hf or Zr could be checked. Other temperatures are nearly unchecked, and the cold values can be much lower still, as Si₃N₄'s was at 100 K.", "at_300_k_w_per_m_k": 0.803, "along_x_y_and_z_at_300_k_w_per_m_k": [0.814, 0.815, 0.781], "by_temperature_w_per_m_k": {"100 K": 0.382, "150 K": 0.531, "200 K": 0.649, "250 K": 0.738, "300 K": 0.803, "400 K": 0.885, "500 K": 0.932, "600 K": 0.96}}, "dielectric_response": {"method": "Perturbation theory in r²SCAN+rVV10 by our DFT code, on a shifted 2×2×2 mesh, with the ions' part from the harmonic modes at Γ. One soft mode can dominate that part in a cell.", "known_error": "These weren't themselves checked against measurements. In 356 oxide cells both constants were a median 2% above those of a method in VASP, whose static constant erred by about 25% against measured oxides. That one was 1.6 to 1.8 times too high for five of nine films with much La or Zr, and only 0.4 to 0.6 of the four highest measured constants, those of Nb₂O₅, SrTa₂O₆, LaLuO₃ and a bismuth borate.", "electronic_dielectric_constant": 4.79, "static_dielectric_constant": 18.2, "mean_born_charges_e": {"Al": 3.02, "Hf": 4.87, "N": -3.11, "O": -2.51}}, "notes_on_the_results": {"remarks": ["1 of the 6 melts showed Bragg peaks at first, and ended amorphous only when cooled again, faster."]}, "run_times": ["r²SCAN+rVV10 relaxation, perturbation theory with a field and Allen–Feldman sums in our DFT code (96 atoms): 702 s on 16 vCPUs (AMD EPYC)."]}